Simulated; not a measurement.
{"formula": "ZnO", "space_group": "P6_3mc", "property": "point defect", "of": {"defect": "As on Zn's site"}, "method": {"name": "r²SCAN supercell at one k-point, searched from several starting structures in PBEsol, relaxed in VASP, given its energies by single points in our DFT code, corrected for its size, and set against HSE06's band edges, with VASP's changes of energy in a larger supercell of 140 atoms", "program": "VASP 6.6.1 for the supercells' structures, with our DFT code for their energies, our DFT code for the band edges and the permittivity, and pydefect 0.10.1 for the correction", "known_error": "This sort of defect wasn't checked systematically, but donors' levels deeper than 0.1 eV were 0.4 eV from measured ones on average, and anion vacancies' 0.6 eV; formation energies were 0.5 eV off for Schottky and Frenkel pairs, nearly all in halides, and a like calculation of neutral oxygen vacancies was 0.8 eV off; those tests had no larger supercell. All those tests but the oxygen vacancies' had VASP's energies for the supercells, and not our DFT code's. The cells weren't relaxed again in our DFT code, which would usually change the energies only slightly. A capture's relaxation and emission peak are more sensitive to that."}, "notes": ["Charges from +3 to +1 were calculated, in a supercell of 72 atoms whose images lie 9.7 Å apart. There, at one mean-value k-point, away from Γ, VASP relaxed eleven defect structures with PBEsol, and then, with r²SCAN, the best at each charge that the defect held. A relaxation stops, often at its first step in the second functional, once it is predicted to gain under 4 meV more in the first or 8 meV in the second, and that gain is counted. One that runs out of steps may have up to 50 meV left. The size correction (after Kumagai and Oba) uses a static permittivity of 8.8 to 9.7 by axis.", "The remaining notes are on the crystal's structure and ground state.", "The gap of an oxide of Zn, Cd, In or tetravalent Sn in r²SCAN is often half the real one."], "caution": "Some of these results are doubtful; see the notes after them.", "values": {"host_band_gap_eV": 2.53, "stable_charges": null, "transition_levels": [{"charges": "+3/+1", "above_valence_band_eV": null, "below_conduction_band_eV": null}], "formation_energy_with_fermi_level_at_valence_band_top_eV": {"+3": -3.59, "+2": null, "+1": -0.17}, "formation_energy_with_fermi_level_in_mid_gap_eV": 0.2, "growth_for_these_energies": {"favours_the_defect": "most", "chemical_potentials_from_elements_at_0_K_eV": {"As": 0.0, "Zn": -0.99}, "in_equilibrium_with": ["elemental As", "solid Zn₃As₂O₆ from the Materials Project"]}}, "structure": {"cell": {"a": 3.235, "c": 5.212}, "sites": [["Zn", "2b", "1/3", "2/3", 0], ["O", "2b", "1/3", "2/3", 0.3795]], "relaxed_in": "r²SCAN", "starting_structure": "a measured one from the Crystallography Open Database"}, "ground_state": {"method": "r²SCAN", "program": "our DFT code", "energy_above_hull_meV_per_atom": 0, "magnetic_order": "none"}, "notes_on_the_results": {"notes": ["Aligned by the mean electrostatic potential, HSE06's valence-band top lies 0.92 eV below r²SCAN's, and its conduction-band bottom 0.38 eV above r²SCAN's, whose gap is 1.23 eV with the supercell's settings. Unless it is said below, a deep level stays put while those edges move, so its depth changes by that edge's shift.", "The formation energies and levels are from single points in our DFT code with r²SCAN, at the same k-point, on the structures that VASP relaxed: the perfect cell's and the defect's at charges of +3, +2 and +1. The elements' energies are our DFT code's too, as the chemical potentials are. The structures, the spins, the orbitals that decide which states count, the band masses, the changes in the larger supercell and the relaxation that follows a capture are VASP's. So are r²SCAN's own gap and band edges above.", "With r²SCAN, VASP also relaxed the states that are stable or nearly so in a larger supercell, of 140 atoms whose images lie 12.4 Å apart, and corrected them likewise. That changed their energies by −0.18 eV at +3, −0.04 eV at +2 and +0.03 eV at +1. The results include those changes, while the structures, the relaxation that follows a capture and any other state's energy are the first cell's. A still larger cell might move (+3/+1) and the formation energy by up to as much again, either way.", "At a charge of +3, it has 4 O at 1.72 Å, where Zn had 4 O at 1.97 Å. At a charge of +1, it has 4 O at 1.87 to 2.06 Å, where Zn had 4 O at 1.97 Å, and lies 0.3 Å off the site.", "No run was made at a negative charge, since the search stops where PBEsol shows no level of the defect's own for more electrons, so such a state isn't ruled out. No search was made for a distortion that traps its electron on the host's atoms, and one so light is taken to stay free.", "No charge more negative than +1 was calculated. The defect may rearrange again to take more carriers, so which of those are stable isn't known.", "These numbers aren't settled, and are only for information. With the Fermi level at the valence-band top, the formation energy came out at 2.33 eV at a charge of 0. Counted from the valence-band top, the runs put the level (+1/0) at 2.49 eV.", "O₂ is taken as no richer than at 1000 K and 1 bar, and all else is at 0 K. With the Fermi level near enough to the valence-band top its energy is below zero, so it would form until it had pushed the Fermi level back.", "The size correction reaches 2.3 eV in the first supercell, so the energy at a charge of +3 is less sure. Only the nearest neighbours are listed, so longer bonds may be left out. HSE06 often makes so wide a gap too narrow, by a few tenths of an eV or, in the widest, by over 2 eV, so levels may lie further from one edge or both than is given, and one just inside the true gap may be missed. The edges' error also passes into the formation energies of charged states, and of those with a shallow or localised carrier.", "This defect has no settled list of stable charges in HSE06 or DD-RSH-CAM, so the functionals aren't compared on those, or on whether it has donor or acceptor levels. The one level that can be compared is (+3/+1): r²SCAN, HSE06 and DD-RSH-CAM put it 68%, 70% and 79% of the way up their gaps, and differ by 11% of the gap. Levels that aren't settled in HSE06 or DD-RSH-CAM are left out of this comparison, and the functionals may differ more on those. These results aren't independent: each hybrid starts from r²SCAN's structures and spins and tries no other charge, and r²SCAN takes HSE06's band edges. The programs differ too, since r²SCAN's energies are our DFT code's and a hybrid's are VASP's, which can account for part of any disagreement. In r²SCAN, the two programs put this defect's levels up to 0.10 eV apart, or 4.0% of the gap.", "At some charges this defect may be lower with a carrier that traps itself beside it, since such a trap wasn't sought at every charge. So the values that this is likeliest to change aren't given, and the others are for the structures that were found."]}, "run_times": {"this_property": ["Our DFT code, r²SCAN single point, 5 runs: from 4 s (4 atoms, 245 k-points) to 2.6 min (72 atoms, 1 k-point, spin-polarised, charged cell) on 4 vCPUs (Intel Xeon), summing to 4.2 min.", "Our DFT code, HSE06 single point with band energies (4 atoms, 405 k-points, bands at 1 k-point): 16 s on 16 vCPUs (AMD EPYC).", "Our DFT code, r²SCAN single point with band energies (4 atoms, 486 k-points, bands at 4 k-points): 6 s on 4 vCPUs (Intel Xeon Platinum 8488C).", "Our DFT code, r²SCAN DFPT Γ-point phonons, permittivity and Born charges with their ground state (4 atoms, 600 k-points, further k-points of its own for the field's response): 44 s on 4 vCPUs (Intel Xeon).", "pydefect, finite-size charge corrections, 19 runs: 2 to 3 s each on 4 vCPUs, summing to 42 s.", "Its runs, timed or not, include those on the perfect crystal, and any on an element, but not those behind its hull of competing phases."]}}